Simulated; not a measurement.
{"formula": "Ba2BiFeS5", "space_group": "Pnma", "property": "relaxed structure and ground state", "method": {"name": "B3LYP", "program": "dft", "in_general": "The crystal is relaxed with density functional theory in a plane-wave PAW code, using B3LYP, a hybrid functional that was fitted to molecules, with a fifth of exact exchange, with spin. DFT starts from a learned potential's guess (PET-MAD or PET-OMat) where that lies near the starting structure, and from the starting structure too where the guess goes far. A few collinear magnetic orders are tried wherever a moment survives, and the relaxation keeps the starting symmetry unless such an order lowers it. All this is at 0 K, for perfectly ordered crystals, without zero-point energy, spin–orbit coupling, a Hubbard U or long-range dispersion forces. Here r²SCAN relaxes each crystal first and searches its magnetic orders. B3LYP then relaxes it again on a coarser k-mesh, and its energy is corrected to the usual mesh by the change that r²SCAN shows between the two. In HSE06, where we tested it, that leaves an error of about 2 meV per atom in an insulator, and up to 20 in a metal. Where both functionals give a crystal no moments and a gap of over 0.15 eV, and r²SCAN shows that the coarser mesh displaces its structure, that is corrected in the same way.", "caveats": ["Spin–orbit coupling, which is left out, may narrow this gap. In our tests on 266 insulators with bismuth, pooled over methods from PBE and r²SCAN to hybrids and G₀W₀, it took 0.45 eV off the gap in the median, and up to 1.7."]}, "values": {"volume_Å3_per_atom": 29.13, "density_g_per_cm3": 4.43, "formation_energy_eV_per_atom": -1.44, "band_gap_eV": 2.7, "least_direct_gap_eV": 2.7, "magnetic_order": "antiferromagnetic", "net_spin_moment_μB_per_formula_unit": 0.0, "largest_atomic_spin_moment_μB": 3.62}, "structure": {"cell": {"a": 12.476, "b": 9.02, "c": 9.318}, "sites": [["Ba", "8d", 0.1755, 0.0061, 0.1214], ["Bi", "4c", 0.4801, 0.25, 0.9778], ["Fe", "4c", 0.4029, 0.25, 0.3231], ["S", "4c", 0.0038, 0.25, 0.9808], ["S", "4c", 0.2279, 0.25, 0.3812], ["S", "4c", 0.2901, 0.25, 0.8755], ["S", "8d", 0.0586, 0.5475, 0.6792]], "relaxed_in": "B3LYP", "starting_structure": "a measured one from the Crystallography Open Database", "before_relaxation": {"space_group": "Pnma", "cell": {"a": 12.121, "b": 8.913, "c": 8.837}, "sites": [["Ba", "8d", 0.1774, 0.0089, 0.1166], ["Bi", "4c", 0.4827, 0.25, 0.9673], ["Fe", "4c", 0.4052, 0.25, 0.3279], ["S", "4c", 0.0054, 0.25, 0.963], ["S", "4c", 0.2249, 0.25, 0.3835], ["S", "4c", 0.2854, 0.25, 0.8737], ["S", "8d", 0.0552, 0.5457, 0.6815]]}}, "measured": ["Measured at an unlisted temperature: a = 12.121 Å, b = 8.913 Å and c = 8.837 Å (Geng et al., Inorganic Chemistry, 2011; COD 4324723). The relaxed volume is 9.8% larger. In the measured cell, the relaxed fractional coordinates put every atom within 0.16 Å of its measured place."], "notes_on_the_results": {"notes": ["Relaxed Ba₂BiFeS₅: space group Pnma, 36 atoms in the primitive cell, 29.13 Å³ per atom, 4.43 g/cm³", "Neighbours: Ba has 8 S at 3.34 to 3.48 Å. Bi has 6 S (3 at 2.56 to 2.66 and 3 at 3.21 to 3.36 Å) and 1 Fe at 3.36 Å. Fe has 4 S (1 at 2.22, 1 at 2.25 and 2 at 2.32 Å) [FeS₄ tetrahedron, angles 104 to 111°]. S1 has 1 Fe at 2.22 Å and 4 Ba (2 at 3.34 and 2 at 3.35 Å). S2 has 1 Fe at 2.25 Å, 4 Ba (2 at 3.34 and 2 at 3.43 Å) and 1 Bi at 3.36 Å. S3 has 1 Bi at 2.56 Å and 4 Ba (2 at 3.34 and 2 at 3.48 Å). S4 has 1 Fe at 2.32 Å, 2 Bi at 2.66 and 3.21 Å and 2 Ba at 3.38 and 3.48 Å. The shortest Ba–Fe distance is 3.74 Å.", "Formation energy: −1.440 eV per atom, from bcc Ba (space group Im-3m), rhombohedral Bi (space group R-3m), ferromagnetic bcc Fe (space group Im-3m) and orthorhombic S₈ (space group Fddd).", "Magnetism: antiferromagnetic, with no net moment. Spins are opposed in all of the Fe–Fe pairs at 6.09 Å and in half at 6.38 Å. The moments within atomic spheres, whose radii are about 0.4 of each atom's shortest bond and so grow with it, are Fe ±3.62, S1 ±0.18, S2 ±0.16, S4 ±0.13 μB. With these spins parallel, the net moment is 5.00 μB per formula unit, which counts the spin outside the spheres too. r²SCAN searched the magnetic orders from ten collinear starts, and its best with opposed spins was then relaxed in B3LYP, as were parallel spins. In B3LYP it lies 5.0 meV per Fe below them. In r²SCAN itself, the best order with opposed spins lies 11.9 meV per Fe below parallel spins.", "r²SCAN had relaxed the crystal to 27.16 Å³ per atom.", "Band gap (B3LYP): 2.70 eV, direct. That is in the zone of the magnetic cell, which is twice as large as the crystal's primitive cell and folds its bands. Spin–orbit coupling, which is left out, may narrow this gap. In our tests on 266 insulators with bismuth, pooled over methods from PBE and r²SCAN to hybrids and G₀W₀, it took 0.45 eV off the gap in the median, and up to 1.7. On this structure r²SCAN's gap is 1.51 eV, and direct."]}, "run_times": {"this_calculation": ["The learned potential PET-OMat, first guess at the structure, which DFT may not use (36 atoms): 11 s on 4 vCPUs (AMD EPYC).", "r²SCAN single point, 15 runs (spin-polarised): from 29 s (36 atoms, 8 k-points, light settings) to 2.9 min (72 atoms, 24 k-points) on 16 vCPUs (Intel Xeon), summing to 15 min.", "r²SCAN single point, 5 runs (36 atoms): from 22 s (8 k-points, light settings) to 43 s (8 k-points, spin-polarised, light settings) on 4 vCPUs (Intel Xeon), summing to 3.0 min.", "r²SCAN relaxation (36 atoms, 18 k-points, spin-polarised, 6 steps): 35 s on 16 vCPUs (AMD EPYC).", "B3LYP single point, 2 runs (spin-polarised): 67 s (36 atoms, 4 k-points) and 70 s (72 atoms, 2 k-points) on 32 vCPUs (AMD EPYC).", "PBEsol+U single point, 2 runs (spin-polarised): 30 s (36 atoms, 4 k-points) and 47 s (72 atoms, 2 k-points) on 4 vCPUs (Intel Xeon).", "B3LYP single point, 2 runs (spin-polarised): 8.5 min (36 atoms, 4 k-points) and 17 min (72 atoms, 2 k-points) on 32 vCPUs (AMD EPYC).", "B3LYP relaxation, 2 runs (spin-polarised, 7 steps): 2.7 min (72 atoms, 2 k-points) and 4.8 min (36 atoms, 4 k-points) on 32 vCPUs (AMD EPYC).", "r²SCAN single point with band energies, 3 runs (72 atoms, 24 k-points, spin-polarised): from 2.8 min (bands at 27 k-points) to 8.0 min (bands at 44 k-points) on 16 vCPUs, summing to 14 min.", "B3LYP single point with band energies (72 atoms, 2 k-points, bands at 2 k-points, spin-polarised): 2.8 min on 32 vCPUs (AMD EPYC).", "Together these used 28 vCPU-hours."]}}